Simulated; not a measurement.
{"formula": "Ca4Al6O12(SO4)", "space_group": "I-43m", "property": "refractive index and optical absorption", "method": {"name": "r²SCAN by independent particles, moved to HSE06's gap, without excitons, local fields, phonons or spin–orbit coupling", "program": "dft", "known_error": "In our tests on 54 crystals with direct gaps over 1.2 eV, it missed the refractive index measured below the gap by 3% on average, while Abbe numbers were about a quarter too high, and absorption near the edge was often only half the measured."}, "notes": ["The remaining notes are on the crystal's structure and ground state.", "The gap in r²SCAN is typically 20 to 30% too narrow, by our tests."], "values": {"refractive_index_at_long_wavelengths": 1.55, "electronic_permittivity": 2.41, "refractive_index_at_589_nm": 1.56, "abbe_number": 61, "onset_of_direct_absorption_at_1_per_μm_eV": 6.66, "onset_above_band_gap_eV": 0.83, "onset_of_direct_absorption_at_10_per_μm_eV": 7.69, "direct_absorption_at_589_nm_per_μm": 0, "efficiency_of_an_ideal_solar_cell_0.5_μm_thick_by_direct_absorption_percent": 0.0}, "measured": ["Measured on Ca4Al6O12(SO4) (sodalite-like): refractive index 1.566 (at 589 nm).", "Measured on Ca4Al6(SO4)O12 (ye'elimite, I4132): refractive index 1.568 (at 589 nm)."], "structure": {"cell": {"a": 9.328}, "sites": [["Ca", "8c", 0.2644, 0.2644, 0.2644], ["Al", "12d", 0.25, 0.5, 0], ["S", "2a", 0, 0, 0], ["O", "8c", 0.4082, 0.4082, 0.4082], ["O", "24g", 0.157, 0.157, 0.4627]], "relaxed_in": "r²SCAN", "starting_structure": "a calculated one from the Materials Project"}, "ground_state": {"method": "r²SCAN", "program": "dft", "energy_above_hull_meV_per_atom": 53, "magnetic_order": "none"}, "notes_on_the_results": {"notes": ["Every transition is moved up by 1.08 eV, which makes the least direct gap 5.83 eV, as in HSE06. That is also its band gap.", "The transition across r²SCAN's least direct gap, at Γ, is forbidden or nearly so: its Kane energy 2|p|²/m is under 0.01 eV. The first transition at that point whose mean Kane energy is 1 eV or more lies 1.02 eV higher.", "Direct absorption that is under 1 per μm, but can still matter in a thick piece, begins at the least direct gap of 5.83 eV.", "Up to 13 eV, the mean ε₂, smoothed by 0.1 eV, has peaks of 3.3 at 9.4 eV and 2.7 at 10.4 eV.", "The onsets share the error of HSE06's gap. In our tests on crystals other than halides to which it gave 4 to 6 eV, HSE06 missed 14 measured band gaps by 0.4 eV on average, nearly always too narrow, and 28 edges of absorption by as much, either way.", "The remaining notes are on the crystal's structure and ground state.", "Another structure of this formula, one from the Materials Project in space group Aem2, lies 43 meV per atom below the crystal."]}, "run_times": {"this_property": ["HSE06 single point with band energies (27 atoms, 3×3×3 k-mesh, bands at 3 k-points): 41 s on 16 vCPUs (Intel Xeon).", "r²SCAN single point with independent-particle optics (27 atoms, 4×4×4 k-mesh, 185 bands, k·p interpolation between the k-points): 72 s on 4 vCPUs (Intel Xeon).", "r²SCAN single point with independent-particle optics (27 atoms, 4×4×4 k-mesh, 1 k-point for the optics, 73 empty bands): 36 s on 4 vCPUs (Intel Xeon).", "Together these used 18 vCPU-minutes."]}}